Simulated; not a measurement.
{"formula": "Pd7Bi2SbAs2", "space_group": "I4/mmm", "property": "relaxed structure and formation energy", "method": {"name": "r²SCAN", "program": "our DFT code", "known_error": "On compounds other than oxides and halides in our tests, it missed measured formation enthalpies by 0.06 eV per atom and volumes by 1.6% on average. Its competing phases and elements may have used any of our builds. Put on one zero, their energies agreed within 0.13 meV per atom in nine of ten, but about one magnetic run in fifty ended in another state."}, "notes": ["A learned potential took the relaxation's first steps, and DFT finished it. No distortion of lower symmetry was looked for, except any that an order of spins or orbitals brings, so the crystal may be unstable against one.", "The values with spin–orbit coupling rest on a further run, with no atom moved. All the others leave it out. In our tests on six compounds, our DFT code and VASP differed by 0.01 eV per atom on average in the coupling's effect on the formation energy.", "The hull is built from a list of measured and predicted phases of these elements, in the same method. Most of those were relaxed by a learned potential and then loosely by DFT, which in a few left the potential's cell as it was.", "In our tests the cohesive energies of 22 transition metals missed by 0.4 eV per atom on average, and a compound carries its elements' errors in proportion.", "Without spin–orbit coupling, which lowers free atoms of Tl, Pb, Bi and Po, the cohesive energy is too high.", "The states at the Fermi level are averaged over about 0.1 eV.", "A label such as Pd1 counts that element's sites, in the structure's order.", "Our list of phases has no other structure of this formula, so none was compared."], "caution": "Some of these results are doubtful; see the notes after them.", "values": {"formation_energy_eV_per_atom": -0.323, "energy_above_hull_meV_per_atom": 45, "cohesive_energy_eV_per_atom": 3.79, "band_gap_eV": 0.0, "states_at_fermi_level_per_eV_per_atom": 0.45, "unenhanced_sommerfeld_coefficient_mJ_per_K2_per_mol_of_atoms": 1.06, "density_g_per_cm3": 9.92, "volume_Å3_per_atom": 20.02, "magnetic_order": "none", "formation_energy_with_spin_orbit_eV_per_atom": -0.307, "band_gap_with_spin_orbit_eV": 0.0, "states_at_fermi_level_with_spin_orbit_per_eV_per_atom": 0.46, "dimensions_of_bonding": 3, "is_polar": false, "nearest_neighbours_Å": {"Pd–As": 2.42, "Pd–Bi": 2.79, "Pd–Sb": 2.81}, "neighbours": {"Pd1": "4 Sb at 2.81 Å and 8 Pd at 2.88 Å [cuboctahedron]", "Pd2": "1 As at 2.42 Å and 5 Bi (1 at 2.79 and 4 at 2.86 Å)", "Pd3": "2 As at 2.46 Å (108° apart), 6 Pd (4 at 2.81 and 2 at 2.88 Å) and 2 Sb at 2.88 Å", "Bi": "5 Pd (1 at 2.79 and 4 at 2.86 Å) [square pyramid]", "Sb": "12 Pd (4 at 2.81 and 8 at 2.88 Å) [cuboctahedron]", "As": "5 Pd (1 at 2.42 and 4 at 2.46 Å)"}, "shortest_distances_of_other_pairs_Å": {"Bi–Bi": 3.64, "Sb–Sb": 3.98}, "lowest_mixture_of_other_formulas": [{"formula": "PdBi", "space_group": "P6_3/mmc", "share_of_atoms": 0.333, "formation_energy_eV_per_atom": -0.298, "structure_is_from": "the Materials Project"}, {"formula": "Pd8Sb3", "space_group": "R-3c", "share_of_atoms": 0.268, "formation_energy_eV_per_atom": -0.45, "structure_is_from": "the Materials Project"}, {"formula": "Pd16SbAs5", "space_group": "P-1", "share_of_atoms": 0.226, "formation_energy_eV_per_atom": -0.391}, {"formula": "PdAs2", "space_group": "Pa-3", "share_of_atoms": 0.173, "formation_energy_eV_per_atom": -0.345, "structure_is_from": "the Materials Project"}], "energy_above_that_mixture_meV_per_atom": 45}, "structure": {"cell": {"a": 3.98, "c": 30.326}, "sites": [["Pd", "2a", 0, 0, 0], ["Pd", "4e", 0, 0, 0.196], ["Pd", "8g", 0, 0.5, 0.0685], ["Bi", "4e", 0, 0, 0.2881], ["Sb", "2b", 0, 0, 0.5], ["As", "4e", 0, 0, 0.1161]], "relaxed_in": "r²SCAN", "before_relaxation": {"source": "a calculated one from the Alexandria database", "space_group": "C2/m", "cell": {"a": 5.748, "b": 5.759, "c": 14.509, "beta": 96.69}, "sites": [["Pd", "2a", 0, 0, 0], ["Pd", "4i", 0.1317, 0, 0.4155], ["Pd", "8j", 0.2083, 0.2503, 0.8567], ["Bi", "4i", 0.3718, 0, 0.5966], ["Sb", "2b", 0, 0.5, 0], ["As", "4i", 0.0714, 0, 0.2435]]}}, "notes_on_the_results": {"notes": ["The crystal's relaxation moved far from the starting structure.", "The crystal's relaxation began in space group C2/m with 12 atoms in the primitive cell, and ended within 0.03 Å of the higher symmetry of space group I4/mmm.", "The formation energy is relative to fcc Pd (ferromagnetic in r²SCAN, unlike the real metal; the moments lower that metal by about 10 meV per Pd atom), rhombohedral Bi, rhombohedral Sb and black As (not its usual form).", "No lower state came from starting with parallel spins."]}, "run_times": {"relaxation_and_ground_state": ["The learned potential PET-MAD, first guess at the structure, which DFT may not use (12 atoms): 10 s on 4 vCPUs (AMD EPYC).", "Our DFT code, r²SCAN single point, 2 runs (12 atoms): 32 s (48 k-points, spin-polarised) and 32 s (162 k-points, light settings) on 4 vCPUs (Intel Xeon).", "Our DFT code, r²SCAN single point, 2 runs (12 atoms, 162 k-points, spin-polarised, light settings): 15 to 25 s each on 16 vCPUs (Intel Xeon).", "Our DFT code, r²SCAN relaxation, 3 runs (12 atoms): from 16 s (405 k-points, 4 steps) to 44 s (192 k-points, 10 steps) on 16 vCPUs, summing to 81 s.", "Our DFT code, r²SCAN single point with band energies (12 atoms, 192 k-points, bands at 264 k-points): 32 s on 16 vCPUs (Intel Xeon).", "Our DFT code, r²SCAN single point with density of states (12 atoms, 100 k-points, 800-point k-mesh for the density of states): 12 s on 16 vCPUs (AMD EPYC).", "Our DFT code, r²SCAN+SOC single point with density of states (12 atoms, 100 k-points, 800-point k-mesh for the density of states): 92 s on 16 vCPUs (Intel Xeon).", "Together these used 73 vCPU-minutes."]}}